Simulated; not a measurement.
{"formula": "K3Ca2US6", "space_group": "C2/m", "property": "magnetic ground state among collinear orders", "method": {"name": "r²SCAN+rVV10", "program": "dft", "known_error": "On compounds of Ce, Yb and the actinides in our tests, it told rightly whether a magnet has a net moment or is an antiferromagnet in 29 of 41, and gave moments to 30 of 43 that have no magnetic order. Its competing phases and elements may have used any of our builds. Put on one zero, their energies agreed within 0.13 meV per atom in nine of ten, but about one magnetic run in fifty ended in another state."}, "notes": ["The moments are spins alone, and a site's is that within a sphere whose radius is about 0.4 of its atom's shortest bond.", "A label such as S1 counts that element's sites, in the structure's order.", "The values with spin–orbit coupling rest on a further run, with no atom moved and the spins started along c. All the others leave it out. A small change in an actinide's spin doesn't show that the coupling matters little.", "A partly filled 5f shell has several states in r²SCAN, and a calculation can end in one that is up to 0.1 eV per atom above the lowest, with another gap and another ranking of the magnetic orders.", "The moments on uranium are the spins alone, without the orbital moment, which opposes the spin and is usually as large or larger. The real moments on uranium, and their order, may be quite different, or they may vanish.", "r²SCAN puts the filled 5f levels of uranium too high and the empty ones too low, so the real gap may be much wider than r²SCAN's.", "With spin–orbit coupling a gap in r²SCAN+rVV10 is usually too narrow, so it needn't be nearer the real one than the gap without."], "caution": "Some of these results are doubtful; see the notes after them.", "structure": {"cell": {"a": 7.046, "b": 12.196, "c": 7.603, "beta": 107.99}, "sites": [["K", "2a", 0, 0, 0], ["K", "4g", 0, 0.3278, 0], ["Ca", "4h", 0, 0.1662, 0.5], ["U", "2d", 0, 0.5, 0.5], ["S", "4i", 0.2577, 0, 0.7051], ["S", "8j", 0.2241, 0.3439, 0.704]], "relaxed_in": "r²SCAN+rVV10", "starting_structure": "a calculated one from the Alexandria database"}, "values": {"magnetic_order": "ferromagnetic", "kind_of_order_is_decided_in_this_method": false, "net_moment_μB_per_formula_unit": 1.0, "magnetisation_T": 0.038, "site_moments_μB": {"U": 1.2, "S1": -0.05, "S2": -0.04}, "with_spin_orbit": {"sizes_of_spin_moments_μB": {"U": 1.1}, "net_spin_moment_μB_per_formula_unit": 0.93}, "without_it_on_the_same_k_points": {"sizes_of_spin_moments_μB": {"U": 1.2}, "net_spin_moment_μB_per_formula_unit": 1.0}, "list_of_orders": [{"order": "spins opposed in 2/3 of the U–U pairs at 7.04 Å and none at 7.60 Å", "energy_meV_per_magnetic_atom": -0.2}, {"order": "spins opposed in none of the U–U pairs at 7.04 Å and all at 7.60 Å", "energy_meV_per_magnetic_atom": -0.2}, {"order": "spins opposed in 2/3 of the U–U pairs at 7.04 Å and all at 7.60 Å", "energy_meV_per_magnetic_atom": -0.1}, {"order": "parallel spins", "energy_meV_per_magnetic_atom": 0}]}, "ground_state": {"method": "r²SCAN+rVV10", "program": "dft", "energy_above_hull_meV_per_atom": 0}, "notes_on_the_results": {"notes": ["By their coarse meshes of k-points, the list's energies can be several meV off.", "The magnetic order is undecided, since the lowest states are too close to rank with confidence. One of them has opposed spins and no net moment, and the values are for another. The spins lie 7.0 Å or more apart and hardly couple, so they would be paramagnetic at all but the lowest temperatures.", "No state is clearly lower than this one, of those found from seven collinear starts. The list's distances and energies, per U, are from rougher runs with fewer k-points, on the structure relaxed from parallel spins. With the full k-points, and relaxed only where that promised a gain, the best other state lies 0.2 meV per U lower. That is so slight that parallel spins are shown by convention. In the rougher runs, an opposed order at −0.1 meV per U has a gap in r²SCAN+rVV10 that is 0.06 eV wider than parallel spins'. The list leaves out the state without moments, which lies at +662."]}}